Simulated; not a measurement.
{"formula": "Rb2P3", "space_group": "Fmmm", "property": "electronic permittivity and Born charges", "method": {"name": "HSE06 perturbation theory, with the ions held, on the structure from r²SCAN+rVV10", "program": "dft", "known_error": "In our tests of HSE06 on 19 crystals without moments, the electronic permittivity was typically 2% from the measured one, and at worst 35% too low."}, "notes": ["The indices and the reflectance, at normal incidence, hold well below the gap and above the vibrations, and the polarisability is by Clausius and Mossotti's relation. A single permittivity is a mean over directions, and the single index and the reflectance follow from the mean electronic permittivity. The principal indices are listed lowest first, and the birefringence is their spread.", "Tensors have x along a and y in the plane of a and b, and a Born tensor is that of the atom at its site's listed position, with a row for each direction of the field. An element's sites are numbered in the structure's order.", "The structure's stability wasn't tested in HSE06."], "caution": "Some of these results are doubtful; see the notes after them.", "structure": {"cell": {"a": 8.931, "b": 9.609, "c": 14.53}, "sites": [["Rb", "8f", 0.25, 0.25, 0.25], ["Rb", "8h", 0, 0.22, 0], ["P", "8i", 0, 0, 0.3508], ["P", "16n", 0.2083, 0, 0.4259]], "relaxed_in": "r²SCAN+rVV10", "starting_structure": "a measured one from the Crystallography Open Database"}, "values": {"electronic_permittivity": 4.39, "refractive_index": 2.1, "principal_refractive_indices": [1.895, 2.169, 2.209], "birefringence": 0.314, "reflectance_below_the_gap": 0.125, "electronic_polarisability_Å3_per_formula_unit": 19.7, "electronic_permittivity_tensor": [[4.88, 0, 0], [0, 3.59, 0], [0, 0, 4.7]], "born_charges_e": [{"site": "Rb1", "mean": 1.33, "tensor": [[1.03, 0, 0], [0, 1.19, 0], [0, 0, 1.78]]}, {"site": "Rb2", "mean": 1.05, "tensor": [[1.25, 0, 0], [0, 1.45, 0], [0, 0, 0.45]]}, {"site": "P1", "mean": -0.75, "tensor": [[0.2, 0, 0], [0, -0.92, 0], [0, 0, -1.54]]}, {"site": "P2", "mean": -0.81, "tensor": [[-1.24, 0, 0.84], [0, -0.86, 0], [0.74, 0, -0.34]]}]}, "ground_state": {"method": "r²SCAN+rVV10", "program": "dft", "energy_above_hull_meV_per_atom": 0, "magnetic_order": "none"}, "notes_on_the_results": {"notes": ["Where the gap without exact exchange is narrow or closed, as it is here, HSE06's electronic permittivity can be far off.", "The remaining notes are on the crystal's structure and ground state.", "At its size, the gap in r²SCAN+rVV10 is typically 20 to 40% too narrow, by our tests, and can be under half the real one."]}, "run_times": {"this_property": ["HSE06 single point (10 atoms, 32 k-points): 13 s on 16 vCPUs (AMD EPYC).", "HSE06 DFPT permittivity and Born charges with their ground state (10 atoms, 32 k-points, 64-point k-mesh for the field's response in a reduced basis, 672-point k-mesh for the sum of the electric susceptibility, 2×2×2 k-mesh for the exact exchange in that response): 79 min on 32 vCPUs (AMD EPYC).", "Together these used 42 vCPU-hours."]}}